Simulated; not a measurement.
{"formula": "RbI", "space_group": "Fm-3m", "property": "relaxed structure and ground state", "method": {"name": "revPBE+D3", "program": "dft", "in_general": "The crystal is relaxed with density functional theory in a plane-wave PAW code, using revPBE+D3, with spin. That is revPBE, a GGA functional, with the D3(BJ) correction for dispersion forces. DFT starts from a learned potential's guess (PET-MAD or PET-OMat) where that lies near the starting structure, and from the starting structure too where the guess goes far. A few collinear magnetic orders are tried wherever a moment survives, and the relaxation keeps the starting symmetry unless such an order lowers it. All this is at 0 K, for perfectly ordered crystals, without zero-point energy, spin–orbit coupling or a Hubbard U.", "caveats": ["Spin–orbit coupling, which is left out, may narrow this gap. In our tests on 207 iodides, pooled over methods from PBE and r²SCAN to hybrids and G₀W₀, it took 0.2 eV off the gap in the median, and up to 0.5."]}, "values": {"volume_Å3_per_atom": 50.29, "density_g_per_cm3": 3.51, "formation_energy_eV_per_atom": -1.529, "band_gap_eV": 4.14, "least_direct_gap_eV": 4.14, "magnetic_order": "none"}, "structure": {"cell": {"a": 7.382}, "sites": [["Rb", "4a", 0, 0, 0], ["I", "4b", 0.5, 0.5, 0.5]], "relaxed_in": "revPBE+D3", "starting_structure": "a measured one from the Crystallography Open Database", "before_relaxation": {"space_group": "Fm-3m", "cell": {"a": 7.329}, "sites": [["Rb", "4a", 0, 0, 0], ["I", "4b", 0.5, 0.5, 0.5]]}}, "measured": ["Measured at an unlisted temperature: a = 7.342 Å (Wyckoff, Crystal Structures, volume 1, 1963; COD 9008710). The relaxed volume is 1.6% larger.", "The calculation began from the structure of COD 9009738 (the Crystallography Open Database).", "That cell is probably in kX units, and so 0.2% too short, which makes its volume 0.6% too small."], "notes_on_the_results": {"notes": ["Relaxed RbI: space group Fm-3m, 2 atoms in the primitive cell, 50.29 Å³ per atom, 3.51 g/cm³", "Neighbours: Rb has 6 I at 3.69 Å [RbI₆ octahedron]. I has 6 Rb at 3.69 Å.", "Formation energy: −1.529 eV per atom, from bcc Rb (space group Im-3m) and solid I₂ (space group Cmce).", "Magnetism: no moments survive from a start with parallel spins.", "Band gap (revPBE+D3): 4.14 eV, direct, at Γ. Spin–orbit coupling, which is left out, may narrow this gap. In our tests on 207 iodides, pooled over methods from PBE and r²SCAN to hybrids and G₀W₀, it took 0.2 eV off the gap in the median, and up to 0.5."]}, "run_times": {"this_calculation": ["revPBE+D3 single point (2 atoms, 5×5×5 k-mesh, spin-polarised): 4 s on 4 vCPUs (Intel Xeon).", "revPBE+D3 relaxation, 2 runs (2 atoms): 5 s (7×7×7 k-mesh, 2 steps) and 7 s (5×5×5 k-mesh, 4 steps) on 4 vCPUs (Intel Xeon).", "revPBE+D3 single point with band energies, 2 runs (2 atoms, 5×5×5 k-mesh): 1 s (bands at 29 k-points) and 2 s (bands at 2 k-points) on 4 vCPUs (Intel Xeon).", "s-dftd3, D3 dispersion energies at several volumes (2 atoms): 1 s on 4 vCPUs (AMD EPYC).", "Together these used 80 vCPU-seconds."]}}